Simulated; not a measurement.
{"series": "on α-cristobalite SiO₂(101) with 4.9 single silanols per nm²: BL₃ binds at O–H and loses L as HL", "what_changes": "the ligand L", "about": "These values are gathered from the members' own records, and the series may have further members that aren't given here. A pair of members is compared in the methods that have both. The methods disagree on it if two put it in opposite orders, each by more than any stated margin, and it's otherwise too close to tell if one is within that margin. Signs are counted likewise. A percentage is null where the mean size is within the margin. Agreement between methods doesn't show that they're right.", "quantities": [{"quantity": "the barrier from the lowest earlier minimum on the surface to the saddle, in eV", "methods_and_checks": ["Plane-wave PAW DFT on slabs in VASP 6.6.1, with no zero-point terms. A learned potential proposed the structures, r²SCAN+rVV10 converged them, and any other method is a single point on those. This sort of step missed our check against measurements. Against 4 measured apparent activation energies, of silanes with silica's OH and of water with Al–CH₃, with zero-point terms added, r²SCAN+rVV10 was off by 0.27 eV on average (31% of their mean size), and too low in 2. On the same structures the error was 0.26 eV (30%) in HSE06-D3(BJ), 0.28 eV (33%) in rev-vdW-DF2, 0.48 eV (56%) in RPBE. Of 5 differences over 0.3 eV between those cases, r²SCAN+rVV10 had the right sign in 3, and was off by 0.45 eV (55%) on average. One reference was measured in supercritical CO₂, and one is our slope through two measured rates. No barrier of a metal precursor, or on a nitride, was checked. As a rough test of energies, one molecule's ligand exchanges in r²SCAN+rVV10 released this share of a whole cycle's measured heat, which includes the film's condensation: 72% for Al₂O₃. These checks, and any counts of repeated searches, are from calculations in our DFT code, another code. On our DFT code's structures for 81 cases, VASP's barriers and energies differed from that code's by a mean 0.016 eV in r²SCAN+rVV10 (1.4% of their mean size), by 0.009 eV or less in HSE06-D3(BJ) and RPBE (under 1%), and by 0.031 eV in rev-vdW-DF2 (3%). In the 38 quickest of 64 cases that were repeated whole, r²SCAN+rVV10's values differed by a median 0.013 eV (1%). But three of those searches ended with another path or site, and had values up to fourfold, or 1.5 eV, apart. RPBE has no dispersion term, so can put a state that dispersion binds, as it does a large adsorbed molecule, far too high. The methods' agreement is therefore also counted without it. A value “on a cluster” is a hybrid's on the slab, corrected to the named method on a cluster that is cut from it, and so isn't independent of that hybrid's."], "members": [{"member": "Et", "r²SCAN+rVV10": 0.97, "CCSD(T) on a cluster": 1.11, "HSE06-D3(BJ)": 0.96, "rev-vdW-DF2": 0.91, "RPBE": 1.11, "ωB97M-V on a cluster": 1.09}, {"member": "F", "r²SCAN+rVV10": 0.6, "CCSD(T) on a cluster": 0.74, "HSE06-D3(BJ)": 0.69, "rev-vdW-DF2": 0.57, "RPBE": 0.8, "ωB97M-V on a cluster": 0.71}, {"member": "H (monomer)", "r²SCAN+rVV10": 0.87, "CCSD(T) on a cluster": 1.07, "HSE06-D3(BJ)": 0.94, "rev-vdW-DF2": 0.8, "RPBE": 0.99, "ωB97M-V on a cluster": 1.05}, {"member": "Me", "r²SCAN+rVV10": 0.94, "CCSD(T) on a cluster": 1.1, "HSE06-D3(BJ)": 0.95, "rev-vdW-DF2": 0.88, "RPBE": 1.07, "ωB97M-V on a cluster": 1.08}, {"member": "NMe₂", "note": "Its own record lists a doubt.", "r²SCAN+rVV10": 0.5, "HSE06-D3(BJ)": 0.61, "rev-vdW-DF2": 0.47, "RPBE": 0.72, "ωB97M-V on a cluster": 0.5}, {"member": "OMe", "r²SCAN+rVV10": 1.09, "CCSD(T) on a cluster": 1.28, "HSE06-D3(BJ)": 1.19, "rev-vdW-DF2": 0.98, "RPBE": 1.3, "ωB97M-V on a cluster": 1.27}, {"member": "OiPr", "r²SCAN+rVV10": 0.96, "HSE06-D3(BJ)": 1.0, "rev-vdW-DF2": 0.85, "RPBE": 1.32, "ωB97M-V on a cluster": 1.06}], "agreement": {"margin": 0.03, "all methods but CCSD(T) on a cluster and RPBE and ωB97M-V on a cluster": {"on_each_member's_sign": {"agree": 7, "disagree": 0}, "on_each_pair's_order": {"agree": 16, "disagree": 1, "too_close_to_tell": 4}}, "all methods": {"on_each_member's_sign": {"agree": 7, "disagree": 0}, "on_each_pair's_order": {"agree": 14, "disagree": 1, "too_close_to_tell": 6}}, "HSE06-D3(BJ) against r²SCAN+rVV10": {"on_each_member's_sign": {"agree": 7, "disagree": 0}, "on_each_pair's_order": {"agree": 16, "disagree": 0, "too_close_to_tell": 5}, "mean_difference": 0.0586, "mean_absolute_difference_as_percent_of_the_mean_size": 7.3, "mean_absolute_difference_in_changes_between_members_as_percent_of_their_mean_size": 22.7}, "rev-vdW-DF2 against r²SCAN+rVV10": {"on_each_member's_sign": {"agree": 7, "disagree": 0}, "on_each_pair's_order": {"agree": 18, "disagree": 0, "too_close_to_tell": 3}, "mean_difference": -0.0671, "mean_absolute_difference_as_percent_of_the_mean_size": 7.9, "mean_absolute_difference_in_changes_between_members_as_percent_of_their_mean_size": 15.8}, "RPBE against r²SCAN+rVV10": {"on_each_member's_sign": {"agree": 7, "disagree": 0}, "on_each_pair's_order": {"agree": 17, "disagree": 0, "too_close_to_tell": 4}, "mean_difference": 0.197, "mean_absolute_difference_as_percent_of_the_mean_size": 23.3, "mean_absolute_difference_in_changes_between_members_as_percent_of_their_mean_size": 37.3}, "ωB97M-V on a cluster against r²SCAN+rVV10": {"on_each_member's_sign": {"agree": 7, "disagree": 0}, "on_each_pair's_order": {"agree": 16, "disagree": 0, "too_close_to_tell": 5}, "mean_difference": 0.119, "mean_absolute_difference_as_percent_of_the_mean_size": 14.0, "mean_absolute_difference_in_changes_between_members_as_percent_of_their_mean_size": 28.1}, "CCSD(T) on a cluster against r²SCAN+rVV10": {"on_each_member's_sign": {"agree": 5, "disagree": 0}, "on_each_pair's_order": {"agree": 8, "disagree": 0, "too_close_to_tell": 2}, "mean_difference": 0.166, "mean_absolute_difference_as_percent_of_the_mean_size": 18.6, "mean_absolute_difference_in_changes_between_members_as_percent_of_their_mean_size": 15.7}}}, {"quantity": "the largest rise on the whole way from the reactants to the products, any desorption included, in eV", "methods_and_checks": ["Plane-wave PAW DFT on slabs in VASP 6.6.1, with no zero-point terms. A learned potential proposed the structures, r²SCAN+rVV10 converged them, and any other method is a single point on those. This sort of step missed our check against measurements. Against 4 measured apparent activation energies, of silanes with silica's OH and of water with Al–CH₃, with zero-point terms added, r²SCAN+rVV10 was off by 0.27 eV on average (31% of their mean size), and too low in 2. On the same structures the error was 0.26 eV (30%) in HSE06-D3(BJ), 0.28 eV (33%) in rev-vdW-DF2, 0.48 eV (56%) in RPBE. Of 5 differences over 0.3 eV between those cases, r²SCAN+rVV10 had the right sign in 3, and was off by 0.45 eV (55%) on average. One reference was measured in supercritical CO₂, and one is our slope through two measured rates. No barrier of a metal precursor, or on a nitride, was checked. As a rough test of energies, one molecule's ligand exchanges in r²SCAN+rVV10 released this share of a whole cycle's measured heat, which includes the film's condensation: 72% for Al₂O₃. These checks, and any counts of repeated searches, are from calculations in our DFT code, another code. On our DFT code's structures for 81 cases, VASP's barriers and energies differed from that code's by a mean 0.016 eV in r²SCAN+rVV10 (1.4% of their mean size), by 0.009 eV or less in HSE06-D3(BJ) and RPBE (under 1%), and by 0.031 eV in rev-vdW-DF2 (3%). In the 38 quickest of 64 cases that were repeated whole, r²SCAN+rVV10's values differed by a median 0.013 eV (1%). But three of those searches ended with another path or site, and had values up to fourfold, or 1.5 eV, apart. RPBE has no dispersion term, so can put a state that dispersion binds, as it does a large adsorbed molecule, far too high. The methods' agreement is therefore also counted without it. A value “on a cluster” is a hybrid's on the slab, corrected to the named method on a cluster that is cut from it, and so isn't independent of that hybrid's."], "members": [{"member": "Et", "r²SCAN+rVV10": 0.97, "CCSD(T) on a cluster": 1.11, "HSE06-D3(BJ)": 0.96, "rev-vdW-DF2": 0.91, "RPBE": 1.54, "ωB97M-V on a cluster": 1.09}, {"member": "F", "r²SCAN+rVV10": 0.68, "CCSD(T) on a cluster": 0.74, "HSE06-D3(BJ)": 0.69, "rev-vdW-DF2": 0.59, "RPBE": 0.8, "ωB97M-V on a cluster": 0.71}, {"member": "H (monomer)", "r²SCAN+rVV10": 0.87, "CCSD(T) on a cluster": 1.07, "HSE06-D3(BJ)": 0.94, "rev-vdW-DF2": 0.8, "RPBE": 0.99, "ωB97M-V on a cluster": 1.05}, {"member": "Me", "r²SCAN+rVV10": 0.94, "CCSD(T) on a cluster": 1.1, "HSE06-D3(BJ)": 0.95, "rev-vdW-DF2": 0.88, "RPBE": 1.3, "ωB97M-V on a cluster": 1.08}, {"member": "NMe₂", "note": "Its own record lists a doubt.", "r²SCAN+rVV10": 0.5, "HSE06-D3(BJ)": 0.61, "rev-vdW-DF2": 0.47, "RPBE": 1.09, "ωB97M-V on a cluster": 0.5}, {"member": "OMe", "r²SCAN+rVV10": 1.09, "CCSD(T) on a cluster": 1.28, "HSE06-D3(BJ)": 1.19, "rev-vdW-DF2": 0.98, "RPBE": 1.4, "ωB97M-V on a cluster": 1.27}, {"member": "OiPr", "r²SCAN+rVV10": 0.96, "HSE06-D3(BJ)": 1.0, "rev-vdW-DF2": 0.85, "RPBE": 1.72, "ωB97M-V on a cluster": 1.06}], "agreement": {"margin": 0.03, "all methods but CCSD(T) on a cluster and RPBE and ωB97M-V on a cluster": {"on_each_member's_sign": {"agree": 7, "disagree": 0}, "on_each_pair's_order": {"agree": 16, "disagree": 1, "too_close_to_tell": 4}}, "all methods": {"on_each_member's_sign": {"agree": 7, "disagree": 0}, "on_each_pair's_order": {"agree": 11, "disagree": 5, "too_close_to_tell": 5}}, "HSE06-D3(BJ) against r²SCAN+rVV10": {"on_each_member's_sign": {"agree": 7, "disagree": 0}, "on_each_pair's_order": {"agree": 16, "disagree": 0, "too_close_to_tell": 5}, "mean_difference": 0.0471, "mean_absolute_difference_as_percent_of_the_mean_size": 5.8, "mean_absolute_difference_in_changes_between_members_as_percent_of_their_mean_size": 24.6}, "rev-vdW-DF2 against r²SCAN+rVV10": {"on_each_member's_sign": {"agree": 7, "disagree": 0}, "on_each_pair's_order": {"agree": 18, "disagree": 0, "too_close_to_tell": 3}, "mean_difference": -0.0757, "mean_absolute_difference_as_percent_of_the_mean_size": 8.8, "mean_absolute_difference_in_changes_between_members_as_percent_of_their_mean_size": 15.2}, "RPBE against r²SCAN+rVV10": {"on_each_member's_sign": {"agree": 7, "disagree": 0}, "on_each_pair's_order": {"agree": 14, "disagree": 4, "too_close_to_tell": 3}, "mean_difference": 0.404, "mean_absolute_difference_as_percent_of_the_mean_size": 47.1, "mean_absolute_difference_in_changes_between_members_as_percent_of_their_mean_size": 127.9}, "ωB97M-V on a cluster against r²SCAN+rVV10": {"on_each_member's_sign": {"agree": 7, "disagree": 0}, "on_each_pair's_order": {"agree": 16, "disagree": 0, "too_close_to_tell": 5}, "mean_difference": 0.107, "mean_absolute_difference_as_percent_of_the_mean_size": 12.5, "mean_absolute_difference_in_changes_between_members_as_percent_of_their_mean_size": 36.1}, "CCSD(T) on a cluster against r²SCAN+rVV10": {"on_each_member's_sign": {"agree": 5, "disagree": 0}, "on_each_pair's_order": {"agree": 8, "disagree": 0, "too_close_to_tell": 2}, "mean_difference": 0.15, "mean_absolute_difference_as_percent_of_the_mean_size": 16.5, "mean_absolute_difference_in_changes_between_members_as_percent_of_their_mean_size": 35.9}}}, {"quantity": "the saddle's energy from the gas, in eV", "methods_and_checks": ["Plane-wave PAW DFT on slabs in VASP 6.6.1, with no zero-point terms. A learned potential proposed the structures, r²SCAN+rVV10 converged them, and any other method is a single point on those. This sort of step missed our check against measurements. Against 4 measured apparent activation energies, of silanes with silica's OH and of water with Al–CH₃, with zero-point terms added, r²SCAN+rVV10 was off by 0.27 eV on average (31% of their mean size), and too low in 2. On the same structures the error was 0.26 eV (30%) in HSE06-D3(BJ), 0.28 eV (33%) in rev-vdW-DF2, 0.48 eV (56%) in RPBE. Of 5 differences over 0.3 eV between those cases, r²SCAN+rVV10 had the right sign in 3, and was off by 0.45 eV (55%) on average. One reference was measured in supercritical CO₂, and one is our slope through two measured rates. No barrier of a metal precursor, or on a nitride, was checked. As a rough test of energies, one molecule's ligand exchanges in r²SCAN+rVV10 released this share of a whole cycle's measured heat, which includes the film's condensation: 72% for Al₂O₃. These checks, and any counts of repeated searches, are from calculations in our DFT code, another code. On our DFT code's structures for 81 cases, VASP's barriers and energies differed from that code's by a mean 0.016 eV in r²SCAN+rVV10 (1.4% of their mean size), by 0.009 eV or less in HSE06-D3(BJ) and RPBE (under 1%), and by 0.031 eV in rev-vdW-DF2 (3%). In the 38 quickest of 64 cases that were repeated whole, r²SCAN+rVV10's values differed by a median 0.013 eV (1%). But three of those searches ended with another path or site, and had values up to fourfold, or 1.5 eV, apart. RPBE has no dispersion term, so can put a state that dispersion binds, as it does a large adsorbed molecule, far too high. The methods' agreement is therefore also counted without it. A value “on a cluster” is a hybrid's on the slab, corrected to the named method on a cluster that is cut from it, and so isn't independent of that hybrid's."], "members": [{"member": "Et", "r²SCAN+rVV10": 0.4, "CCSD(T) on a cluster": 0.53, "HSE06-D3(BJ)": 0.41, "rev-vdW-DF2": 0.41, "RPBE": 1.54, "ωB97M-V on a cluster": 0.51}, {"member": "F", "r²SCAN+rVV10": -0.09, "CCSD(T) on a cluster": 0.11, "HSE06-D3(BJ)": 0.05, "rev-vdW-DF2": -0.01, "RPBE": 0.71, "ωB97M-V on a cluster": 0.03}, {"member": "H (monomer)", "r²SCAN+rVV10": -0.04, "CCSD(T) on a cluster": 0.25, "HSE06-D3(BJ)": -0.02, "rev-vdW-DF2": -0.07, "RPBE": 0.49, "ωB97M-V on a cluster": 0.18}, {"member": "Me", "r²SCAN+rVV10": 0.54, "CCSD(T) on a cluster": 0.68, "HSE06-D3(BJ)": 0.55, "rev-vdW-DF2": 0.52, "RPBE": 1.3, "ωB97M-V on a cluster": 0.65}, {"member": "NMe₂", "note": "Its own record lists a doubt.", "r²SCAN+rVV10": -0.33, "HSE06-D3(BJ)": -0.2, "rev-vdW-DF2": -0.29, "RPBE": 1.09, "ωB97M-V on a cluster": -0.3}, {"member": "OMe", "r²SCAN+rVV10": 0.14, "CCSD(T) on a cluster": 0.34, "HSE06-D3(BJ)": 0.25, "rev-vdW-DF2": 0.14, "RPBE": 1.4, "ωB97M-V on a cluster": 0.33}, {"member": "OiPr", "r²SCAN+rVV10": -0.11, "HSE06-D3(BJ)": -0.03, "rev-vdW-DF2": -0.09, "RPBE": 1.72, "ωB97M-V on a cluster": 0.03}], "agreement": {"margin": 0.03, "all methods but CCSD(T) on a cluster and RPBE and ωB97M-V on a cluster": {"on_each_member's_sign": {"agree": 4, "disagree": 1, "too_close_to_tell": 2}, "on_each_pair's_order": {"agree": 18, "disagree": 1, "too_close_to_tell": 2}}, "all methods": {"on_each_member's_sign": {"agree": 3, "disagree": 4}, "on_each_pair's_order": {"agree": 11, "disagree": 10}}, "HSE06-D3(BJ) against r²SCAN+rVV10": {"on_each_member's_sign": {"agree": 4, "disagree": 1, "too_close_to_tell": 2}, "on_each_pair's_order": {"agree": 18, "disagree": 1, "too_close_to_tell": 2}, "mean_difference": 0.0714, "mean_absolute_difference_as_percent_of_the_mean_size": 30.3, "mean_absolute_difference_in_changes_between_members_as_percent_of_their_mean_size": 18.7}, "rev-vdW-DF2 against r²SCAN+rVV10": {"on_each_member's_sign": {"agree": 6, "disagree": 0, "too_close_to_tell": 1}, "on_each_pair's_order": {"agree": 18, "disagree": 1, "too_close_to_tell": 2}, "mean_difference": 0.0143, "mean_absolute_difference_as_percent_of_the_mean_size": 12.1, "mean_absolute_difference_in_changes_between_members_as_percent_of_their_mean_size": 12.2}, "RPBE against r²SCAN+rVV10": {"on_each_member's_sign": {"agree": 3, "disagree": 4}, "on_each_pair's_order": {"agree": 11, "disagree": 9, "too_close_to_tell": 1}, "mean_difference": 1.11, "mean_absolute_difference_as_percent_of_the_mean_size": 469.1, "mean_absolute_difference_in_changes_between_members_as_percent_of_their_mean_size": 147.2}, "ωB97M-V on a cluster against r²SCAN+rVV10": {"on_each_member's_sign": {"agree": 4, "disagree": 1, "too_close_to_tell": 2}, "on_each_pair's_order": {"agree": 20, "disagree": 0, "too_close_to_tell": 1}, "mean_difference": 0.131, "mean_absolute_difference_as_percent_of_the_mean_size": 55.8, "mean_absolute_difference_in_changes_between_members_as_percent_of_their_mean_size": 19.7}, "CCSD(T) on a cluster against r²SCAN+rVV10": {"on_each_member's_sign": {"agree": 3, "disagree": 2}, "on_each_pair's_order": {"agree": 10, "disagree": 0}, "mean_difference": 0.192, "mean_absolute_difference_as_percent_of_the_mean_size": 79.3, "mean_absolute_difference_in_changes_between_members_as_percent_of_their_mean_size": 22.4}}}, {"quantity": "the adsorption energy, in eV", "methods_and_checks": ["Plane-wave PAW DFT on slabs in VASP 6.6.1, with no zero-point terms. A learned potential proposed the structures, r²SCAN+rVV10 converged them, and any other method is a single point on those. This sort of step missed our check against measurements. Against 4 measured apparent activation energies, of silanes with silica's OH and of water with Al–CH₃, with zero-point terms added, r²SCAN+rVV10 was off by 0.27 eV on average (31% of their mean size), and too low in 2. On the same structures the error was 0.26 eV (30%) in HSE06-D3(BJ), 0.28 eV (33%) in rev-vdW-DF2, 0.48 eV (56%) in RPBE. Of 5 differences over 0.3 eV between those cases, r²SCAN+rVV10 had the right sign in 3, and was off by 0.45 eV (55%) on average. One reference was measured in supercritical CO₂, and one is our slope through two measured rates. No barrier of a metal precursor, or on a nitride, was checked. As a rough test of energies, one molecule's ligand exchanges in r²SCAN+rVV10 released this share of a whole cycle's measured heat, which includes the film's condensation: 72% for Al₂O₃. These checks, and any counts of repeated searches, are from calculations in our DFT code, another code. On our DFT code's structures for 81 cases, VASP's barriers and energies differed from that code's by a mean 0.016 eV in r²SCAN+rVV10 (1.4% of their mean size), by 0.009 eV or less in HSE06-D3(BJ) and RPBE (under 1%), and by 0.031 eV in rev-vdW-DF2 (3%). In the 38 quickest of 64 cases that were repeated whole, r²SCAN+rVV10's values differed by a median 0.013 eV (1%). But three of those searches ended with another path or site, and had values up to fourfold, or 1.5 eV, apart. RPBE has no dispersion term, so can put a state that dispersion binds, as it does a large adsorbed molecule, far too high. The methods' agreement is therefore also counted without it. A value “on a cluster” is a hybrid's on the slab, corrected to the named method on a cluster that is cut from it, and so isn't independent of that hybrid's."], "members": [{"member": "Et", "r²SCAN+rVV10": -0.57, "CCSD(T) on a cluster": -0.59, "HSE06-D3(BJ)": -0.55, "rev-vdW-DF2": -0.5, "RPBE": 0.44, "ωB97M-V on a cluster": -0.59}, {"member": "F", "r²SCAN+rVV10": -0.69, "CCSD(T) on a cluster": -0.63, "HSE06-D3(BJ)": -0.64, "rev-vdW-DF2": -0.58, "RPBE": -0.1, "ωB97M-V on a cluster": -0.67}, {"member": "H (monomer)", "r²SCAN+rVV10": -0.9, "CCSD(T) on a cluster": -0.82, "HSE06-D3(BJ)": -0.96, "rev-vdW-DF2": -0.87, "RPBE": -0.5, "ωB97M-V on a cluster": -0.86}, {"member": "Me", "r²SCAN+rVV10": -0.4, "CCSD(T) on a cluster": -0.42, "HSE06-D3(BJ)": -0.4, "rev-vdW-DF2": -0.36, "RPBE": 0.24, "ωB97M-V on a cluster": -0.42}, {"member": "NMe₂", "note": "Its own record lists a doubt.", "r²SCAN+rVV10": -0.83, "HSE06-D3(BJ)": -0.81, "rev-vdW-DF2": -0.75, "RPBE": 0.37, "ωB97M-V on a cluster": -0.81}, {"member": "OMe", "r²SCAN+rVV10": -0.95, "CCSD(T) on a cluster": -0.94, "HSE06-D3(BJ)": -0.94, "rev-vdW-DF2": -0.84, "RPBE": 0.1, "ωB97M-V on a cluster": -0.94}, {"member": "OiPr", "r²SCAN+rVV10": -1.08, "HSE06-D3(BJ)": -1.03, "rev-vdW-DF2": -0.94, "RPBE": 0.4, "ωB97M-V on a cluster": -1.03}], "agreement": {"margin": 0.03, "all methods but CCSD(T) on a cluster and RPBE and ωB97M-V on a cluster": {"on_each_member's_sign": {"agree": 7, "disagree": 0}, "on_each_pair's_order": {"agree": 20, "disagree": 0, "too_close_to_tell": 1}}, "all methods": {"on_each_member's_sign": {"agree": 2, "disagree": 5}, "on_each_pair's_order": {"agree": 11, "disagree": 9, "too_close_to_tell": 1}}, "HSE06-D3(BJ) against r²SCAN+rVV10": {"on_each_member's_sign": {"agree": 7, "disagree": 0}, "on_each_pair's_order": {"agree": 20, "disagree": 0, "too_close_to_tell": 1}, "mean_difference": 0.0129, "mean_absolute_difference_as_percent_of_the_mean_size": 3.9, "mean_absolute_difference_in_changes_between_members_as_percent_of_their_mean_size": 14.6}, "rev-vdW-DF2 against r²SCAN+rVV10": {"on_each_member's_sign": {"agree": 7, "disagree": 0}, "on_each_pair's_order": {"agree": 20, "disagree": 0, "too_close_to_tell": 1}, "mean_difference": 0.0829, "mean_absolute_difference_as_percent_of_the_mean_size": 10.7, "mean_absolute_difference_in_changes_between_members_as_percent_of_their_mean_size": 16.9}, "RPBE against r²SCAN+rVV10": {"on_each_member's_sign": {"agree": 2, "disagree": 5}, "on_each_pair's_order": {"agree": 11, "disagree": 9, "too_close_to_tell": 1}, "mean_difference": 0.91, "mean_absolute_difference_as_percent_of_the_mean_size": 117.5, "mean_absolute_difference_in_changes_between_members_as_percent_of_their_mean_size": 161.8}, "ωB97M-V on a cluster against r²SCAN+rVV10": {"on_each_member's_sign": {"agree": 7, "disagree": 0}, "on_each_pair's_order": {"agree": 21, "disagree": 0}, "mean_difference": 0.0143, "mean_absolute_difference_as_percent_of_the_mean_size": 3.3, "mean_absolute_difference_in_changes_between_members_as_percent_of_their_mean_size": 11.3}, "CCSD(T) on a cluster against r²SCAN+rVV10": {"on_each_member's_sign": {"agree": 5, "disagree": 0}, "on_each_pair's_order": {"agree": 10, "disagree": 0}, "mean_difference": 0.022, "mean_absolute_difference_as_percent_of_the_mean_size": 5.4, "mean_absolute_difference_in_changes_between_members_as_percent_of_their_mean_size": 19.6}}}, {"quantity": "the reaction energy, in eV", "methods_and_checks": ["Plane-wave PAW DFT on slabs in VASP 6.6.1, with no zero-point terms. A learned potential proposed the structures, r²SCAN+rVV10 converged them, and any other method is a single point on those. This sort of step missed our check against measurements. Against 4 measured apparent activation energies, of silanes with silica's OH and of water with Al–CH₃, with zero-point terms added, r²SCAN+rVV10 was off by 0.27 eV on average (31% of their mean size), and too low in 2. On the same structures the error was 0.26 eV (30%) in HSE06-D3(BJ), 0.28 eV (33%) in rev-vdW-DF2, 0.48 eV (56%) in RPBE. Of 5 differences over 0.3 eV between those cases, r²SCAN+rVV10 had the right sign in 3, and was off by 0.45 eV (55%) on average. One reference was measured in supercritical CO₂, and one is our slope through two measured rates. No barrier of a metal precursor, or on a nitride, was checked. As a rough test of energies, one molecule's ligand exchanges in r²SCAN+rVV10 released this share of a whole cycle's measured heat, which includes the film's condensation: 72% for Al₂O₃. These checks, and any counts of repeated searches, are from calculations in our DFT code, another code. On our DFT code's structures for 81 cases, VASP's barriers and energies differed from that code's by a mean 0.016 eV in r²SCAN+rVV10 (1.4% of their mean size), by 0.009 eV or less in HSE06-D3(BJ) and RPBE (under 1%), and by 0.031 eV in rev-vdW-DF2 (3%). In the 38 quickest of 64 cases that were repeated whole, r²SCAN+rVV10's values differed by a median 0.013 eV (1%). But three of those searches ended with another path or site, and had values up to fourfold, or 1.5 eV, apart. RPBE has no dispersion term, so can put a state that dispersion binds, as it does a large adsorbed molecule, far too high. The methods' agreement is therefore also counted without it. A value “on a cluster” is a hybrid's on the slab, corrected to the named method on a cluster that is cut from it, and so isn't independent of that hybrid's."], "members": [{"member": "Et", "r²SCAN+rVV10": -1.69, "HSE06-D3(BJ)": -1.7, "rev-vdW-DF2": -1.62, "RPBE": -1.19}, {"member": "F", "r²SCAN+rVV10": -0.01, "CCSD(T) on a cluster": -0.04, "HSE06-D3(BJ)": -0.02, "rev-vdW-DF2": 0.01, "RPBE": 0.22, "ωB97M-V on a cluster": -0.04}, {"member": "H (monomer)", "r²SCAN+rVV10": -1.35, "CCSD(T) on a cluster": -1.32, "HSE06-D3(BJ)": -1.3, "rev-vdW-DF2": -1.36, "RPBE": -1.1, "ωB97M-V on a cluster": -1.32}, {"member": "Me", "r²SCAN+rVV10": -1.53, "CCSD(T) on a cluster": -1.61, "HSE06-D3(BJ)": -1.54, "rev-vdW-DF2": -1.49, "RPBE": -1.17, "ωB97M-V on a cluster": -1.58}, {"member": "NMe₂", "note": "Its own record lists a doubt.", "r²SCAN+rVV10": -0.75, "HSE06-D3(BJ)": -0.77, "rev-vdW-DF2": -0.64, "RPBE": -0.09}, {"member": "OMe", "r²SCAN+rVV10": -0.4, "CCSD(T) on a cluster": -0.43, "HSE06-D3(BJ)": -0.45, "rev-vdW-DF2": -0.36, "RPBE": 0.06, "ωB97M-V on a cluster": -0.44}, {"member": "OiPr", "r²SCAN+rVV10": -0.56, "HSE06-D3(BJ)": -0.61, "rev-vdW-DF2": -0.5, "RPBE": 0.09, "ωB97M-V on a cluster": -0.59}], "agreement": {"margin": 0.03, "all methods but RPBE and CCSD(T) on a cluster and ωB97M-V on a cluster": {"on_each_member's_sign": {"agree": 6, "disagree": 0, "too_close_to_tell": 1}, "on_each_pair's_order": {"agree": 21, "disagree": 0}}, "all methods": {"on_each_member's_sign": {"agree": 4, "disagree": 3}, "on_each_pair's_order": {"agree": 19, "disagree": 0, "too_close_to_tell": 2}}, "HSE06-D3(BJ) against r²SCAN+rVV10": {"on_each_member's_sign": {"agree": 6, "disagree": 0, "too_close_to_tell": 1}, "on_each_pair's_order": {"agree": 21, "disagree": 0}, "mean_difference": -0.0143, "mean_absolute_difference_as_percent_of_the_mean_size": 3.2, "mean_absolute_difference_in_changes_between_members_as_percent_of_their_mean_size": 4.8}, "rev-vdW-DF2 against r²SCAN+rVV10": {"on_each_member's_sign": {"agree": 6, "disagree": 0, "too_close_to_tell": 1}, "on_each_pair's_order": {"agree": 21, "disagree": 0}, "mean_difference": 0.0471, "mean_absolute_difference_as_percent_of_the_mean_size": 5.6, "mean_absolute_difference_in_changes_between_members_as_percent_of_their_mean_size": 5.9}, "RPBE against r²SCAN+rVV10": {"on_each_member's_sign": {"agree": 4, "disagree": 2, "too_close_to_tell": 1}, "on_each_pair's_order": {"agree": 19, "disagree": 0, "too_close_to_tell": 2}, "mean_difference": 0.444, "mean_absolute_difference_as_percent_of_the_mean_size": 49.4, "mean_absolute_difference_in_changes_between_members_as_percent_of_their_mean_size": 27.6}, "ωB97M-V on a cluster against r²SCAN+rVV10": {"on_each_member's_sign": {"agree": 4, "disagree": 0, "too_close_to_tell": 1}, "on_each_pair's_order": {"agree": 10, "disagree": 0}, "mean_difference": -0.024, "mean_absolute_difference_as_percent_of_the_mean_size": 4.7, "mean_absolute_difference_in_changes_between_members_as_percent_of_their_mean_size": 4.3}, "CCSD(T) on a cluster against r²SCAN+rVV10": {"on_each_member's_sign": {"agree": 3, "disagree": 0, "too_close_to_tell": 1}, "on_each_pair's_order": {"agree": 6, "disagree": 0}, "mean_difference": -0.0275, "mean_absolute_difference_as_percent_of_the_mean_size": 5.2, "mean_absolute_difference_in_changes_between_members_as_percent_of_their_mean_size": 6.0}}}]}